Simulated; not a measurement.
{"formula": "Cs2NaLiSe2", "space_group": "Ibam", "property": "electric field gradients and quadrupole couplings", "method": {"name": "r²SCAN+rVV10", "program": "dft", "known_error": "In our tests on 74 crystals, 83 quadrupole couplings of various elements lay typically 10% from the measured ones, and within 25% four times in five, though small ones can be far off."}, "notes": ["The gradients are for atoms at rest. Vzz is the tensor's principal value of largest size. A coupling is the size of eQVzz/h, for the isotope's tabulated quadrupole moment Q (Stone, IAEA, INDC(NDS)-0833, 2021).", "The remaining notes are on the crystal's structure and ground state.", "The gap in r²SCAN+rVV10 is typically 20 to 30% too narrow, by our tests."], "values": {"sites": {"Cs": {"Vzz_1e21_V_per_m2": 2.56, "asymmetry": 0.77, "isotope": "133Cs", "quadrupole_coupling_size_MHz": 0.212, "highest_NQR_line_MHz": 0.043}, "Na": {"Vzz_1e21_V_per_m2": 0.78, "asymmetry": 0.57, "Vzz_axis": "along b", "isotope": "23Na", "quadrupole_coupling_size_MHz": 1.96, "highest_NQR_line_MHz": 1.03}, "Li": {"Vzz_1e21_V_per_m2": 0.053, "asymmetry": 0.77, "isotope": "7Li", "quadrupole_coupling_size_MHz": 0.051, "highest_NQR_line_MHz": 0.028}, "Se": {"Vzz_1e21_V_per_m2": 1.39, "asymmetry": 0.41}}}, "structure": {"cell": {"a": 6.83, "b": 15.809, "c": 6.791}, "sites": [["Cs", "8j", 0.2535, 0.3261, 0], ["Na", "4a", 0, 0, 0.25], ["Li", "4b", 0.5, 0, 0.25], ["Se", "8j", 0.2297, 0.5905, 0]], "relaxed_in": "r²SCAN+rVV10", "starting_structure": "a calculated one from the Alexandria database"}, "ground_state": {"method": "r²SCAN+rVV10", "program": "dft", "energy_above_hull_meV_per_atom": 9, "magnetic_order": "none"}, "run_times": {"this_property": ["r²SCAN+rVV10 single point with electric field gradients (12 atoms, 120 k-points): 36 s on 4 vCPUs (Intel Xeon)."]}}